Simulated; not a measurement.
{"formula": "La7IrPt4", "space_group": "Cm", "property": "orbital make-up of the electronic states", "method": {"name": "r²SCAN, with Löwdin's projections of the states", "program": "our DFT code", "known_error": "In our tests on 61 crystals, our DFT code and VASP agreed within 0.05 eV on a centre and 1 point on a share nine times in ten, but another choice of orbitals often changes a share by 10 to 60% of itself, and typically moves a centre by 0.1 eV, or by 0.3 for an early metal's d and 0.7 for a metal's p."}, "notes": ["Our DFT code projects the states on free atoms' orbitals, made orthogonal by Löwdin's method, and our own script averages over energy, so counts and shares are approximate.", "A shell's centre is the mean energy of the middle 80% of its filled states, over all its element's atoms, and its marks are the means around their 10% and 90% points. Its count includes its share of the bonds, so a formally empty shell has one too.", "Energies are from the Fermi level, and states are counted down to −12 eV, or −17 for La 5d. A shell may have gaps between its marks, so its centre is a mean and needn't be a level. Weight in a distant band can pull a mark far out, and the centre too.", "Densities of states are of both spins, and are converged to about 5%, except beside narrow peaks and in dips. Those at the Fermi level are averaged over about 0.1 eV, so beside a steep edge they take in its tail.", "The rest of the states lies in shells that aren't named, such as most elements' outer s, or in no orbital, as between the atoms. Most metals' empty p shells aren't projected on, so their neighbours' counts and shares take in part of that weight.", "The d shell of La is wide enough to take in part of the neighbours' states, so its weight in the filled states and at the Fermi level can be too high.", "The f shell of La is empty in the free atom, so its count is mixed in from other states, and its weight in the filled states and at the Fermi level depends much on the projection.", "These states are calculated without spin–orbit coupling, which would split Ir 5d and Pt 5d."], "structure": {"cell": {"a": 13.926, "b": 4.143, "c": 12.717, "beta": 105.4}, "sites": [["La", "2a", 0, 0, 0], ["La", "2a", 0.0734, 0, 0.3098], ["La", "2a", 0.2313, 0, 0.8672], ["La", "2a", 0.385, 0, 0.4146], ["La", "2a", 0.4749, 0, 0.7262], ["La", "2a", 0.6884, 0, 0.5788], ["La", "2a", 0.7715, 0, 0.1443], ["Ir", "2a", 0.6193, 0, 0.9369], ["Pt", "2a", 0.0337, 0, 0.5436], ["Pt", "2a", 0.427, 0, 0.181], ["Pt", "2a", 0.7293, 0, 0.3622], ["Pt", "2a", 0.8479, 0, 0.7866]], "relaxed_in": "r²SCAN", "starting_structure": "a calculated one from the Alexandria database"}, "values": {"filled_shells": {"La 5d": {"electrons_per_atom": 2.0, "centre_eV": -2.43, "lower_mark_eV": -4.2, "upper_mark_eV": -0.3}, "La 4f": {"electrons_per_atom": 0.2, "centre_eV": -2.5, "lower_mark_eV": -3.9, "upper_mark_eV": -0.2}, "Ir 5d": {"electrons_per_atom": 8.0, "centre_eV": -2.73, "lower_mark_eV": -3.5, "upper_mark_eV": -2.3}, "Pt 5d": {"electrons_per_atom": 8.9, "centre_eV": -3.62, "lower_mark_eV": -4.2, "upper_mark_eV": -3.1}}, "states_at_the_fermi_level_per_eV_per_atom": 0.69, "mean_states_per_eV_per_atom_in_ranges_from_the_fermi_level": {"−1.5 to 0 eV": 0.53, "−0.3 to 0 eV": 0.68, "0 to 0.3 eV": 0.73, "0 to 1.5 eV": 1.27}, "shares_at_the_fermi_level_percent": {"La 5d": 66, "La 4f": 7, "Pt 5d": 3, "Ir 5d": 1, "the rest": 22}, "states_at_the_fermi_level_per_eV_per_atom_of_its_element": {"La 5d": 0.78, "La 4f": 0.086, "Ir 5d": 0.098, "Pt 5d": 0.071}}, "ground_state": {"method": "r²SCAN", "program": "our DFT code", "energy_above_hull_meV_per_atom": 11, "magnetic_order": "none"}, "notes_on_the_results": {"notes": ["Within 1.5 eV of the Fermi level the density of states, per eV and atom and averaged over about 0.1 eV, is highest (1.80) at +1.30 eV. Within 1.5 eV of the Fermi level it is lowest (0.24) at the lower end of that range."]}, "run_times": {"this_property": ["Our DFT code, r²SCAN single point with density of states (12 atoms, 243 k-points, 1,734-point k-mesh for the density of states): 3.8 min on 16 vCPUs (AMD EPYC)."]}}